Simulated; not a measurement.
{"material": "Ti₂Pd on 3C-SiC(110)", "family": "contacts to silicon carbide", "design": {"semiconductor": "3C-SiC", "face": "(110)", "contact": "Ti2Pd"}, "name": "Ti₂Pd on 3C-SiC(110)", "semiconductor": "3C-SiC", "semiconductor_face": "(110)", "contact": "Ti2Pd", "contact_structure": "relaxed from COD 1522585", "contact_space_group": "I4/mmm", "spin": "none, so any magnetic order is left out", "terminating_element": null, "segregated_element": null, "method": "Periodic cells of alternating semiconductor and contact, each with two interfaces and its own orientation of the contact, which takes the strain. The learned potential PET-MAD chose each cell's endings and arrangement. Our DFT code then relaxed all but the semiconductor's middle in r²SCAN (PAW, 480 eV). A barrier joins r²SCAN's Fermi level to the bulk's HSE06 band edges through the electrostatic potential in that middle, with spin–orbit coupling in the valence edge. It and the interface energy are means of the cell's two interfaces. The interface energy is against the bulk semiconductor and the strained contact, whose strain energy is the learned potential's, at the chemical potentials given, which are in the middle of any range that is left free, and against the pure element for any added atoms. That with no reservoir has each cell at the potentials that favour it least, of those that the two crystals allow. A relaxation has settled once its forces are under 0.12 eV/Å and the next step promises under 0.03 eV, or once they are under 0.35 eV/Å and two steps have gained under 0.03 eV.", "check_against_measurements": {"summary": "This method failed its comparison with measurements on such contacts. Against 8 published barriers of cleanly laid or reacted contacts on bare 6H-SiC, it was 0.39 eV off (root mean square), and 0.18 eV too high on average. Seven more, on oxygen-covered 3C-SiC, were 0.71 eV too low. Over all 15, the difference between two contacts was 0.51 eV off, which is worse than the 0.41 eV of predicting none, and had the right sign in only 12 of 23 pairs that differ by 0.2 eV or more. Most compounds, and interface energies, are unchecked. The calculated gaps are 0.11 to 0.14 eV under the measured ones in Hara's thesis (Kyoto University). So these values are this method's, and aren't known to be a real contact's.", "properties": {}}, "notes": ["every interface is clean and at 0 K; the search lets the outer 3 to 4 Å of each crystal mix, which for a reactive metal can take up most or all of the contact, as that may be only 11 Å thick", "the search is short and can miss the lowest arrangement, and the barriers have no image lowering or band bending", "the k-mesh is shifted to leave out the zone's centre, so states at a band's very edge aren't sampled; a negative barrier means that the Fermi level lies in the band, and its size is rough", "VASP supplied the band edges' small steps from the k-mesh to the true extrema, and the spin–orbit shift"], "caution": "Some of these results are doubtful; see the notes after them.", "electron_barrier_eV": 0.16, "hole_barrier_eV": 2.06, "hse06_band_gap_eV": 2.22, "interface_energy_J_per_m2": 0.87, "interface_energy_with_no_reservoir_J_per_m2": 1.45, "values_are": "means over the cells", "cells_without_a_result": 0, "barrier_standard_error_eV": 0.27, "barrier_standard_error_is": "from the 0.27 eV by which such a contact's cells usually scatter", "chemical_potentials_against_the_elements_eV": {"Si": -0.36, "C": -0.36, "Ti": -0.35, "Pd": -0.7}, "cells": [{"contact_face": "(001)", "contact_strains_percent": [-0.7, -6.4], "area_angstrom2": 53.6, "formula": "C56Pd18Si52Ti43", "electron_barrier_eV": 0.16, "hole_barrier_eV": 2.06, "interface_energy_J_per_m2": 0.87, "k_mesh": [4, 4, 1], "largest_force_eV_per_angstrom": 0.076, "relaxation_settled": true, "thickest_mixed_layer_angstrom": 2.0, "contact_atoms": 61, "contact_atoms_over_3.6_angstrom_from_the_semiconductors": 42, "structure_from_the_learned_potential": {"lattice_angstrom": [[6.157, 0.0, 0.0], [0.0, 8.707, 0.0], [1.536, -1.939, 38.749]], "species": ["Ti", "Ti", "Ti", "Ti", "Ti", "Ti", "C", "C", "Ti", "Ti", "Ti", "Ti", "Ti", "Ti", "C", "C", "Ti", "C", "C", "Si", "Si", "Si", "Si", "C", "C", "C", "Si", "Si", "C", "C", "C", "Si", "Si", "Si", "C", "Si", "C", "Si", "C", "Si", "C", "Si", "C", "Si", "C", "Si", "C", "Si", "C", "Si", "C", "Si", "C", "Si", "C", "Si", "C", "Si", "C", "Si", "C", "Si", "C", "Si", "C", "Si", "C", "Si", "C", "Si", "C", "Si", "C", "Si", "C", "Si", "C", "Si", "C", "Si", "C", "Si", "C", "Si", "C", "Si", "C", "Si", "C", "Si", "C", "Si", "C", "Si", "C", "Si", "C", "Si", "Si", "Si", "Si", "C", "C", "C", "C", "C", "C", "Si", "Si", "C", "C", "Si", "Si", "Si", "Si", "Si", "Si", "C", "C", "C", "C", "Ti", "Ti", "Ti", "Ti", "Ti", "Ti", "Pd", "Pd", "Pd", "Pd", "Pd", "Pd", "Ti", "Ti", "Ti", "Ti", "Ti", "Ti", "Ti", "Ti", "Ti", "Ti", "Ti", "Ti", "Pd", "Pd", "Pd", "Pd", "Pd", "Pd", "Ti", "Ti", "Ti", "Ti", "Ti", "Ti", "Ti", "Ti", "Ti", "Ti", "Ti", "Ti", "Pd", "Pd", "Pd", "Pd", "Pd", "Pd"], "cartesian_positions_angstrom": [[1.537, 4.688, -12.828], [4.614, 4.696, -12.815], [4.613, 7.505, -12.627], [1.534, 7.478, -12.622], [4.615, 1.488, -12.54], [1.538, 1.487, -12.517], [1.54, 4.566, -10.854], [4.619, 4.584, -10.828], [3.121, 3.112, -10.68], [6.116, 3.112, -10.68], [6.127, 6.016, -10.546], [3.107, 6.017, -10.546], [6.136, 0.164, -10.444], [3.093, 0.166, -10.444], [1.537, 1.498, -10.278], [4.617, 1.556, -10.262], [1.541, 4.453, -8.858], [3.123, 7.712, -8.567], [6.112, 7.712, -8.567], [4.618, 2.211, -8.49], [1.54, 6.807, -8.473], [1.539, 2.016, -8.478], [4.618, 6.6, -8.449], [3.053, 3.208, -8.378], [0.026, 3.211, -8.378], [1.539, 5.462, -6.949], [6.131, -0.01, -6.975], [3.104, -0.009, -6.974], [4.618, 1.091, -6.954], [4.618, 5.474, -6.907], [1.539, 1.017, -6.922], [6.102, 4.363, -6.86], [3.135, 4.362, -6.86], [4.618, 6.549, -5.368], [3.079, 3.25, -5.373], [4.618, 2.158, -5.389], [3.083, 7.624, -5.41], [1.539, 6.543, -5.391], [6.157, 3.251, -5.373], [1.539, 2.156, -5.393], [6.153, 7.624, -5.41], [0.0, 0.0, -3.848], [4.618, 5.442, -3.848], [0.0, 4.354, -3.848], [4.618, 1.088, -3.848], [3.079, 0.0, -3.848], [1.539, 5.442, -3.848], [3.079, 4.354, -3.848], [1.539, 1.088, -3.848], [1.539, 2.177, -2.309], [0.0, 7.619, -2.309], [1.539, 6.531, -2.309], [0.0, 3.265, -2.309], [4.618, 2.177, -2.309], [3.079, 7.619, -2.309], [4.618, 6.531, -2.309], [3.079, 3.265, -2.309], [3.079, 4.354, -0.77], [1.539, 1.088, -0.77], [3.079, 0.0, -0.77], [1.539, 5.442, -0.77], [6.157, 4.354, -0.77], [4.618, 1.088, -0.77], [6.157, 0.0, -0.77], [4.618, 5.442, -0.77], [4.618, 6.531, 0.77], [3.079, 3.265, 0.77], [4.618, 2.177, 0.77], [3.079, 7.619, 0.77], [1.539, 6.531, 0.77], [0.0, 3.265, 0.77], [1.539, 2.177, 0.77], [0.0, 7.619, 0.77], [0.0, 0.0, 2.309], [4.618, 5.442, 2.309], [0.0, 4.354, 2.309], [4.618, 1.088, 2.309], [3.079, 0.0, 2.309], [1.539, 5.442, 2.309], [3.079, 4.354, 2.309], [1.539, 1.088, 2.309], [1.539, 2.177, 3.848], [0.0, 7.619, 3.848], [1.539, 6.531, 3.848], [0.0, 3.265, 3.848], [4.618, 2.177, 3.848], [3.079, 7.619, 3.848], [4.618, 6.531, 3.848], [3.079, 3.265, 3.848], [3.079, 4.344, 5.392], [1.539, 1.088, 5.396], [3.078, 0.005, 5.389], [1.539, 5.436, 5.379], [-0.0, 4.343, 5.392], [4.618, 1.088, 5.396], [0.0, 0.005, 5.388], [4.618, 5.437, 5.379], [1.539, 6.542, 6.89], [4.618, 6.542, 6.891], [4.618, 2.161, 6.939], [1.54, 2.16, 6.94], [3.078, 7.628, 6.942], [-0.0, 7.628, 6.942], [0.001, 3.243, 6.954], [3.079, 3.244, 6.953], [4.618, 5.432, 8.381], [1.539, 5.433, 8.381], [-0.0, 4.367, 8.472], [3.078, 4.367, 8.472], [4.617, 1.056, 8.519], [1.538, 1.055, 8.519], [3.078, 8.677, 8.516], [-0.001, 8.676, 8.515], [4.618, 6.43, 9.933], [1.54, 6.43, 9.933], [4.617, 2.298, 9.952], [1.538, 2.298, 9.952], [-0.001, 3.398, 10.069], [3.078, 3.398, 10.069], [3.079, 7.579, 10.103], [0.0, 7.578, 10.103], [4.622, 8.694, 11.38], [1.543, 8.694, 11.381], [3.078, 5.598, 11.8], [-0.0, 5.597, 11.799], [-0.002, 2.498, 11.972], [3.077, 2.498, 11.972], [4.617, 4.12, 13.52], [1.536, 4.12, 13.52], [4.619, 7.07, 13.583], [1.538, 7.07, 13.583], [4.619, 1.151, 13.813], [1.536, 1.151, 13.813], [6.154, 5.562, 15.26], [6.153, 2.668, 15.36], [6.154, 8.405, 15.45], [3.076, 5.562, 15.255], [3.075, 2.667, 15.353], [3.076, 8.406, 15.446], [4.612, 6.924, 17.219], [4.61, 4.136, 17.191], [4.611, 1.211, 17.193], [1.539, 6.924, 17.219], [1.539, 4.136, 17.192], [1.539, 1.211, 17.194], [3.074, 8.443, 18.878], [3.074, 5.533, 19.076], [3.074, 2.655, 18.935], [6.153, 8.443, 18.867], [6.152, 5.533, 19.064], [6.152, 2.656, 18.916], [4.616, 7.044, 20.719], [4.617, 4.046, 20.745], [4.618, 1.172, 20.667], [1.531, 7.044, 20.719], [1.529, 4.046, 20.745], [1.529, 1.172, 20.666], [3.073, 8.485, 22.612], [3.073, 5.562, 22.507], [3.073, 2.561, 22.59], [6.152, 8.483, 22.621], [6.152, 5.564, 22.518], [6.152, 2.561, 22.6], [1.534, 1.106, 24.535], [1.545, 6.967, 24.27], [1.536, 4.125, 24.178], [4.611, 1.106, 24.533], [4.601, 6.967, 24.27], [4.607, 4.125, 24.176]]}, "structure_relaxed_in_r2scan": {"lattice_angstrom": [[6.157, 0.0, 0.0], [0.0, 8.707, 0.0], [1.536, -1.87, 38.868]], "species": ["Ti", "Ti", "Ti", "Ti", "Ti", "Ti", "C", "C", "Ti", "Ti", "Ti", "Ti", "Ti", "Ti", "C", "C", "Ti", "C", "C", "Si", "Si", "Si", "Si", "C", "C", "C", "Si", "Si", "C", "C", "C", "Si", "Si", "Si", "C", "Si", "C", "Si", "C", "Si", "C", "Si", "C", "Si", "C", "Si", "C", "Si", "C", "Si", "C", "Si", "C", "Si", "C", "Si", "C", "Si", "C", "Si", "C", "Si", "C", "Si", "C", "Si", "C", "Si", "C", "Si", "C", "Si", "C", "Si", "C", "Si", "C", "Si", "C", "Si", "C", "Si", "C", "Si", "C", "Si", "C", "Si", "C", "Si", "C", "Si", "C", "Si", "C", "Si", "C", "Si", "Si", "Si", "Si", "C", "C", "C", "C", "C", "C", "Si", "Si", "C", "C", "Si", "Si", "Si", "Si", "Si", "Si", "C", "C", "C", "C", "Ti", "Ti", "Ti", "Ti", "Ti", "Ti", "Pd", "Pd", "Pd", "Pd", "Pd", "Pd", "Ti", "Ti", "Ti", "Ti", "Ti", "Ti", "Ti", "Ti", "Ti", "Ti", "Ti", "Ti", "Pd", "Pd", "Pd", "Pd", "Pd", "Pd", "Ti", "Ti", "Ti", "Ti", "Ti", "Ti", "Ti", "Ti", "Ti", "Ti", "Ti", "Ti", "Pd", "Pd", "Pd", "Pd", "Pd", "Pd"], "cartesian_positions_angstrom": [[1.539, 4.573, -12.89], [4.617, 4.63, -12.907], [4.617, 7.44, -12.597], [1.539, 7.415, -12.584], [4.617, 1.383, -12.555], [1.539, 1.374, -12.536], [1.539, 4.591, -10.897], [4.618, 4.556, -10.928], [3.097, 3.078, -10.735], [6.138, 3.078, -10.735], [6.08, 5.996, -10.525], [3.155, 5.995, -10.524], [6.138, 0.128, -10.418], [3.097, 0.128, -10.418], [1.539, 1.5, -10.296], [4.618, 1.539, -10.292], [1.539, 4.454, -8.903], [3.119, 7.704, -8.538], [6.116, 7.704, -8.538], [4.618, 2.203, -8.516], [1.539, 6.792, -8.476], [1.539, 2.028, -8.491], [4.618, 6.583, -8.455], [3.062, 3.217, -8.392], [0.017, 3.216, -8.391], [1.539, 5.455, -6.949], [6.132, -0.006, -6.965], [3.104, -0.006, -6.964], [4.617, 1.096, -6.958], [4.618, 5.466, -6.901], [1.539, 1.029, -6.926], [6.102, 4.354, -6.883], [3.133, 4.354, -6.883], [4.618, 6.543, -5.373], [3.077, 3.258, -5.376], [4.618, 2.164, -5.399], [3.082, 7.624, -5.4], [1.539, 6.54, -5.397], [6.158, 3.258, -5.376], [1.539, 2.162, -5.401], [6.153, 7.624, -5.4], [0.0, 0.0, -3.848], [4.618, 5.442, -3.848], [0.0, 4.354, -3.848], [4.618, 1.088, -3.848], [3.079, 0.0, -3.848], [1.539, 5.442, -3.848], [3.079, 4.354, -3.848], [1.539, 1.088, -3.848], [1.539, 2.177, -2.309], [0.0, 7.619, -2.309], [1.539, 6.531, -2.309], [0.0, 3.265, -2.309], [4.618, 2.177, -2.309], [3.079, 7.619, -2.309], [4.618, 6.531, -2.309], [3.079, 3.265, -2.309], [3.079, 4.354, -0.77], [1.539, 1.088, -0.77], [3.079, 0.0, -0.77], [1.539, 5.442, -0.77], [6.157, 4.354, -0.77], [4.618, 1.088, -0.77], [6.157, 0.0, -0.77], [4.618, 5.442, -0.77], [4.618, 6.531, 0.77], [3.079, 3.265, 0.77], [4.618, 2.177, 0.77], [3.079, 7.619, 0.77], [1.539, 6.531, 0.77], [0.0, 3.265, 0.77], [1.539, 2.177, 0.77], [0.0, 7.619, 0.77], [0.0, 0.0, 2.309], [4.618, 5.442, 2.309], [0.0, 4.354, 2.309], [4.618, 1.088, 2.309], [3.079, 0.0, 2.309], [1.539, 5.442, 2.309], [3.079, 4.354, 2.309], [1.539, 1.088, 2.309], [1.539, 2.177, 3.848], [0.0, 7.619, 3.848], [1.539, 6.531, 3.848], [0.0, 3.265, 3.848], [4.618, 2.177, 3.848], [3.079, 7.619, 3.848], [4.618, 6.531, 3.848], [3.079, 3.265, 3.848], [3.078, 4.347, 5.393], [1.539, 1.092, 5.392], [3.078, 0.008, 5.39], [1.539, 5.441, 5.376], [-0.0, 4.347, 5.393], [4.618, 1.092, 5.393], [-0.0, 0.008, 5.39], [4.618, 5.44, 5.376], [1.539, 6.551, 6.891], [4.617, 6.549, 6.891], [4.618, 2.164, 6.943], [1.539, 2.163, 6.942], [3.079, 7.64, 6.936], [-0.001, 7.64, 6.936], [0.0, 3.25, 6.948], [3.078, 3.249, 6.947], [4.618, 5.45, 8.372], [1.539, 5.45, 8.371], [-0.0, 4.38, 8.468], [3.078, 4.38, 8.468], [4.618, 1.072, 8.524], [1.539, 1.072, 8.524], [3.078, 8.681, 8.526], [-0.0, 8.681, 8.526], [4.617, 6.417, 9.949], [1.539, 6.417, 9.948], [4.617, 2.334, 9.961], [1.539, 2.334, 9.961], [-0.0, 3.439, 10.072], [3.078, 3.439, 10.072], [3.078, 7.566, 10.102], [-0.0, 7.566, 10.102], [4.618, 8.723, 11.352], [1.539, 8.723, 11.352], [3.078, 5.469, 11.769], [-0.0, 5.47, 11.768], [-0.0, 2.459, 11.98], [3.078, 2.459, 11.981], [4.619, 4.092, 13.575], [1.536, 4.092, 13.575], [4.618, 7.032, 13.545], [1.536, 7.032, 13.545], [4.619, 1.118, 13.808], [1.534, 1.118, 13.808], [6.155, 5.556, 15.284], [6.155, 2.629, 15.39], [6.155, 8.381, 15.429], [3.077, 5.557, 15.276], [3.077, 2.628, 15.381], [3.077, 8.382, 15.419], [4.611, 6.916, 17.214], [4.61, 4.122, 17.152], [4.611, 1.175, 17.19], [1.542, 6.916, 17.214], [1.542, 4.122, 17.152], [1.541, 1.175, 17.19], [3.076, 8.423, 18.921], [3.076, 5.517, 19.097], [3.076, 2.651, 18.936], [6.155, 8.423, 18.894], [6.154, 5.517, 19.074], [6.155, 2.65, 18.911], [4.622, 7.021, 20.786], [4.622, 4.046, 20.787], [4.624, 1.174, 20.691], [1.529, 7.021, 20.786], [1.529, 4.046, 20.787], [1.528, 1.174, 20.69], [3.076, 8.492, 22.613], [3.076, 5.547, 22.551], [3.075, 2.559, 22.606], [6.154, 8.49, 22.629], [6.154, 5.545, 22.574], [6.154, 2.559, 22.617], [1.532, 1.062, 24.684], [1.544, 6.951, 24.287], [1.553, 4.117, 24.255], [4.619, 1.062, 24.684], [4.607, 6.951, 24.287], [4.597, 4.117, 24.254]]}}], "notes_on_the_results": {"notes": ["in its cell the two crystals have mixed, so the interface isn't abrupt: the barrier there is that of the mixed layer found, and not of the contact's own crystal and face, and the interface energy includes the heat of that reaction, as far as this thin cell and short search let it go", "the search could add or remove atoms at the chemical potentials given, as if from a reservoir, and the interface energy includes what that gained; had the two crystals been their only source, with pure elements left over, the same cells would give 1.45 J/m², or less if those elements reacted in turn"]}, "run_times": ["structure search with the learned potential PET-MAD, 2 runs (169 to 195 atoms): 743 to 773 s each on 16 vCPUs (AMD EPYC).", "r²SCAN relaxation in our DFT code (169 atoms): 294 s on 16 vCPUs (Intel Xeon).", "r²SCAN single point in our DFT code (169 atoms): 1,138 s on 16 vCPUs (Intel Xeon)."]}